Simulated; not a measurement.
{"formula": "CuInTe2", "space_group": "I-42d", "property": "Raman spectrum", "method": {"name": "harmonic modes at Γ, from force constants by displacements in r²SCAN+rVV10, and Born charges and Raman tensors by perturbation theory in r²SCAN, with Placzek's formula for a powder's areas at 532 nm and 300 K, off resonance", "program": "The DFT code, with our own scripts for the modes, their symmetries and their areas", "known_error": "In our tests on 40 insulators, half of 110 measured Raman lines were met within 1.4%, and nine in ten within 7%."}, "notes": ["Strongest means of largest area. Widths aren't calculated, and a narrow line may stand taller.", "Stability away from Γ wasn't calculated.", "The values leave out spin–orbit coupling.", "The remaining notes are on the crystal's structure and ground state.", "The ground state's two gaps alone don't show whether spin–orbit coupling has inverted the bands.", "r²SCAN+rVV10 puts Cu's and Ag's filled d levels too high, so such a compound's gap is typically 0.6 to 1.1 eV too narrow, and can close.", "With spin–orbit coupling a gap in r²SCAN+rVV10 is usually too narrow, unless the bands are inverted, so it needn't be nearer the real one than the gap without."], "caution": "Some of these results are doubtful; see the notes after them.", "values": {"lines_allowed_by_symmetry": 13, "strongest_line_cm-1": null, "strongest_line_percent_of_area": null, "strongest_line_efficiency_1e-9_per_cm_per_sr": null, "total_efficiency_1e-9_per_cm_per_sr": null, "lines": [{"frequency_cm-1": 49, "symmetry": "E", "area_percent_of_strongest": null, "kinetic_energy_and_motion": "Te 49%, In 34%, Cu 17%"}, {"frequency_cm-1": 62, "symmetry": "B2", "area_percent_of_strongest": null, "kinetic_energy_and_motion": "Te 42%, In 31%, Cu 26%"}, {"frequency_cm-1": 64, "symmetry": "E", "area_percent_of_strongest": null, "kinetic_energy_and_motion": "Te 49%, Cu 28%, In 23%"}, {"frequency_cm-1": 129, "symmetry": "A1", "area_percent_of_strongest": null, "kinetic_energy_and_motion": "Te 100%"}, {"frequency_cm-1": 163, "symmetry": "B2", "area_percent_of_strongest": null, "kinetic_energy_and_motion": "Te 47%, In 37%, Cu 16%"}, {"frequency_cm-1": 165, "symmetry": "E", "area_percent_of_strongest": null, "kinetic_energy_and_motion": "Te 42%, Cu 42%, In 16%; stretches Cu–Te"}, {"frequency_cm-1": 167, "symmetry": "E", "area_percent_of_strongest": null, "kinetic_energy_and_motion": "Te 52%, In 37%"}, {"frequency_cm-1": 172, "symmetry": "E", "area_percent_of_strongest": null, "kinetic_energy_and_motion": "Te 47%, In 43%"}, {"frequency_cm-1": 175, "symmetry": "B2", "area_percent_of_strongest": null, "kinetic_energy_and_motion": "Te 52%, Cu 43%; stretches Cu–Te"}, {"frequency_cm-1": 176, "symmetry": "B1", "area_percent_of_strongest": null, "kinetic_energy_and_motion": "Te 56%, In 34%"}], "other_lines_cm-1": [69, 137, 149], "optical_modes_by_where_symmetry_allows_them": {"Raman": "A1 + 3B1", "Raman and infrared": "3B2 + 6E", "neither Raman nor infrared": "2A2"}, "mean_electronic_permittivity": null}, "structure": {"cell": {"a": 6.199, "c": 12.415}, "sites": [["Cu", "4a", 0, 0, 0], ["In", "4b", 0, 0, 0.5], ["Te", "8d", 0.2156, 0.25, 0.125]], "relaxed_in": "r²SCAN+rVV10", "starting_structure": "a measured one from the Crystallography Open Database"}, "ground_state": {"method": "r²SCAN+rVV10", "program": "dft", "energy_above_hull_meV_per_atom": 0, "magnetic_order": "none"}, "notes_on_the_results": {"notes": ["Of the 13 lines, 10 are described in full.", "In r²SCAN+rVV10 the least direct gap is only 0.46 eV, which is too small for us to rely on a response of third order.", "The program's own bound on the numerical error of the Raman tensors, in r²SCAN, stayed over a quarter of their largest entry on the meshes that were tried. That happens where the bands are light and the gap is narrow, and here the gap on the k-mesh is about 0.5 eV.", "The response to a field didn't converge with the k-points.", "The DFT code puts the error of ε∞ at 3. So the lines' areas, the permittivity and any longitudinal frequency are unsettled, and nothing that rests on them counts as a value.", "Its lines under 50 cm⁻¹ aren't counted among the strongest, in the shares or in the efficiencies. They lie close to the laser's own line, and their areas go nearly as the inverse square of an unsure frequency. As calculated, and in percent of the strongest line above 50 cm⁻¹, the area is under 1 at 49 cm⁻¹.", "By the unsettled areas, the line of largest area above 50 cm⁻¹, at 129 cm⁻¹ and of symmetry A1, has an efficiency of 44637 × 10⁻⁹ per cm and steradian, and 70% of the area of all the transverse lines above 50 cm⁻¹. Together, they have 64110 in the same unit.", "The Raman tensors hadn't settled with the k-points and the real-space grids. The DFT code bounds their error by 185% of the largest entry, and a strength goes as their square.", "With a least direct gap of only 0.46 eV in r²SCAN+rVV10, the Raman strengths are rough, and in our test a gap of 1.2 eV gave ZnO the wrong strongest line. They grow fast as a gap narrows, so any error in the gap shows in them, and a laser of 2.33 eV that is near the real gap, or above it, gives other strengths, by resonance.", "Polar modes are given at their transverse frequencies, with only the Raman area that is scattered near those. Their longitudinal and oblique waves scatter at other frequencies, up to 181 cm⁻¹, and are left out of the lines, the total and the shares."]}, "run_times": {"this_property": ["r²SCAN+rVV10 finite-difference Γ-point phonons with their ground state, 2 runs (8 atoms): 4.0 min (144 k-points) and 6.8 min (800 k-points) on 16 vCPUs (AMD EPYC).", "r²SCAN DFPT permittivity and Born charges with their ground state (8 atoms, 144 k-points, 1,152-point k-mesh for the field's response in a reduced basis): 4.0 min on 16 vCPUs (Intel Xeon).", "r²SCAN DFPT permittivity and Born charges with their ground state (8 atoms, 800 k-points, 1,600-point k-mesh for the field's response in a reduced basis): 13 min on 32 vCPUs (AMD EPYC).", "r²SCAN DFPT Raman tensors and χ⁽²⁾ with their ground state, 2 runs (8 atoms): 18 min (4×4×4 k-mesh, 288-point k-mesh for the field's response in a reduced basis) and 1.7 h (5×5×5 k-mesh, 640-point k-mesh for the field's response in a reduced basis) on 16 vCPUs.", "r²SCAN single point (8 atoms, 144 k-points): 19 s on 4 vCPUs (Intel Xeon).", "Together these used 43 vCPU-hours."]}}